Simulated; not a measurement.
{"formula": "Li2Si2O5", "space_group": "Pbcn", "property": "lattice thermal conductivity", "of": {"temperature_K": 300}, "method": {"name": "the phonons' Boltzmann equation with three-phonon, four-phonon and isotope scattering, and wave-like tunnelling between branches, on forces from r²SCAN", "program": "The DFT code, phono3py 4.13 and FourPhonon 1.3, with our own scripts for the force constants", "known_error": "In our test of r²SCAN near 300 K on 44 crystals that are bonded in three dimensions, it lay typically 13% above single crystals' measured values and 50% above polycrystals', and one in ten was off by a factor of 2."}, "notes": ["The conductivity is a mean over directions, for the perfect lattice as it is at 0 K, whether or not that survives to this temperature.", "The force constants were fitted to the forces in 40 randomly displaced supercells, with Born charges found by perturbation theory with r²SCAN.", "The strongest bonds set the cubic forces' share, which says little of a loosely held atom.", "The carriers' medians are weighted by the heat that each mode carries, and that of the free path needn't be the product of the other two. These medians follow whichever modes still carry the heat, so more scattering can raise them.", "Branches are counted from the lowest at each wavevector.", "The phonons' mesh has 147 wavevectors, and a listed mode's share of the heat is that of all its equivalent wavevectors together. The modes nearest Γ also stand for the longer waves that the mesh misses, so their shares, and those of the lowest frequencies, depend on the mesh.", "Tunnelling between branches is in the conductivity, and is left out of the shares of the heat and of the medians.", "An element's sites are numbered in the order in which the structure lists them.", "Wavevectors q are in the reciprocal axes of the conventional cell.", "The remaining notes are on the crystal's structure and ground state.", "The gap in r²SCAN is typically 20 to 30% too narrow, by our tests."], "values": {"conductivity_W_per_m_K": 8.5, "conductivity_by_axis_W_per_m_K": {"a": 8.0, "b": 10, "c": 7.1}, "isotopically_pure_conductivity_W_per_m_K": 8.6, "conductivity_in_100_nm_grains_W_per_m_K": 5.3, "conductivity_by_axis_within_one_100_nm_grain_W_per_m_K": {"a": 5.0, "b": 6.4, "c": 4.4}, "frequency_below_which_heat_is_carried_in_100_nm_grains_cm-1": {"50%": 108, "90%": 306}, "percent_of_heat_by_the_lowest_three_branches_in_100_nm_grains": 40, "lattice_thermal_diffusivity_mm2_per_s": 3.6, "isochoric_heat_capacity_MJ_per_m3_K": 2.38, "heat_carriers": {"median_free_path_nm": 62, "median_speed_km_per_s": 4.1, "median_lifetime_ps": 15, "percent_of_heat_capacity_that_carries_half_the_heat": 0.55}, "frequency_below_which_heat_is_carried_cm-1": {"50%": 72, "90%": 243}, "percent_of_heat_by_frequency_cm-1": {"0 to 50": 21, "50 to 100": 44, "100 to 150": 14, "150 to 200": 6, "200 to 250": 6, "250 to 300": 3, "300 to 350": 2, "over 350": 4}, "percent_of_heat_by_branch": {"1": 21, "2": 29, "3": 10, "4": 2, "5": 2, "6": 6, "7 to 108": 29}, "modes_that_carry_the_most_heat": [{"branch": 2, "at": "q = (1/7, 0, 0)", "equivalent_wavevectors": 2, "frequency_cm-1": 45, "speed_km_per_s": 5.2, "lifetime_ps": 62, "percent_of_heat": 5.4}, {"branch": 2, "at": "q = (0, 1/7, 0)", "equivalent_wavevectors": 2, "frequency_cm-1": 52, "speed_km_per_s": 5.1, "lifetime_ps": 45, "percent_of_heat": 4.6}, {"branch": 2, "at": "q = (0, 0, 1/3)", "equivalent_wavevectors": 2, "frequency_cm-1": 32, "speed_km_per_s": 4.2, "lifetime_ps": 86, "percent_of_heat": 4.5}, {"branch": 2, "at": "q = (1/7, 1/7, 1/3)", "equivalent_wavevectors": 8, "frequency_cm-1": 71, "speed_km_per_s": 4.4, "lifetime_ps": 19, "percent_of_heat": 3.9}, {"branch": 2, "at": "q = (0, 1/7, 1/3)", "equivalent_wavevectors": 4, "frequency_cm-1": 59, "speed_km_per_s": 4.7, "lifetime_ps": 27, "percent_of_heat": 3.6}, {"branch": 1, "at": "q = (0, 1/7, 0)", "equivalent_wavevectors": 2, "frequency_cm-1": 42, "speed_km_per_s": 4.1, "lifetime_ps": 52, "percent_of_heat": 3.5}, {"branch": 3, "at": "q = (0, 1/7, 0)", "equivalent_wavevectors": 2, "frequency_cm-1": 73, "speed_km_per_s": 6.9, "lifetime_ps": 18, "percent_of_heat": 3.4}, {"branch": 2, "at": "q = (1/7, 0, 1/3)", "equivalent_wavevectors": 4, "frequency_cm-1": 53, "speed_km_per_s": 4.4, "lifetime_ps": 31, "percent_of_heat": 3.3}], "heat_capacity_weighted_anharmonic_linewidth_percent_of_frequency": 1.6, "cubic_forces_at_classical_thermal_displacements_percent_of_harmonic": 14, "four_phonon_percent_of_heat_carrying_phonons_scattering": 13, "tunnelling_percent_of_conductivity": 8}, "structure": {"cell": {"a": 5.66, "b": 4.789, "c": 14.639}, "sites": [["Li", "8d", 0.0983, 0.192, 0.0509], ["Si", "8d", 0.0937, 0.3072, 0.8519], ["O", "4c", 0, 0.7568, 0.25], ["O", "8d", 0.0763, 0.2111, 0.5681], ["O", "8d", 0.1495, 0.3561, 0.3614]], "relaxed_in": "r²SCAN", "starting_structure": "a measured one from the Crystallography Open Database"}, "ground_state": {"method": "r²SCAN", "program": "dft", "energy_above_hull_meV_per_atom": 2, "magnetic_order": "none"}, "notes_on_the_results": {"notes": ["The conductivity would be 16% higher without four-phonon scattering, and unchanged in the relaxation-time approximation.", "Our own correction for the longest sound waves, which phono3py's mesh samples poorly, gives 20% of the conductivity.", "The grains' walls are taken to scatter every phonon. The conductivity in grains includes 0.71 W/(m K) of tunnelling, which was calculated again with the walls' scattering added to the modes' widths. The values by axis within one grain include tunnelling.", "Tunnelling isn't calculated again for the mean values without four-phonon scattering and with one isotope of each element, but is held at 0.70 W/(m K).", "By the fitted force constants, the lowest optical mode at Γ is 68 cm⁻¹, moving the atoms mostly along a, with 57% of its kinetic energy on O (22% on O1 and 21% on O3) and 39% on Si; and the lowest mode of the waves that double the cell, at q = (0, 0, 1/2), is 44 cm⁻¹, moving the atoms mostly along a, with 54% of its kinetic energy on O (21% on O3 and 19% on O2) and 38% on Si. A mode can be low because its atoms are heavy, so these shares needn't show which atom is held most loosely.", "A separate calculation of its harmonic spectrum, by frozen waves, found no imaginary mode at its own wavevectors."]}, "run_times": {"this_property": ["Drawing of randomly displaced supercells: 3 s on 4 vCPUs (AMD EPYC).", "r²SCAN single point, 44 runs: from 8 s (144 atoms, 2 k-points) to 31 s (180 atoms, 6 k-points) on 16 vCPUs (AMD EPYC), summing to 11 min.", "r²SCAN DFPT permittivity and Born charges with their ground state (36 atoms, 24 k-points, further k-points of its own for the field's response): 20 s on 16 vCPUs (AMD EPYC).", "phono3py and FourPhonon, phonon Boltzmann transport with three-phonon scattering and randomly sampled four-phonon processes, after a fit of force constants to given forces (36 atoms, 147 three-phonon q-points): 7.2 min on 16 vCPUs (AMD EPYC).", "Together these used 4.9 vCPU-hours."]}}